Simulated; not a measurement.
{"formula": "NbO2", "space_group": "P2_1/c", "property": "surface energy and work function", "of": {"face": "(1 0 0)", "termination": "O, with Nb at 1.10 Å beneath it as cut"}, "method": {"name": "r²SCAN on a slab", "program": "dft", "known_error": "In our r²SCAN tests on four faces of Fe and Ni, work functions were 0.25 to 1.0 eV too low, and Fe's mean surface energy matched measurement; other magnets' are untested."}, "notes": ["Those differ slightly, which adds to the error of any difference between the runs, and can by itself fail a check.", "The slab was started in the crystal's magnetic order, and no other was tried at the face.", "The surface stress is rough: in our test on one face of a metal, it went from 0.8 to 1.9 N/m with the mesh and the thickness.", "The moments are sizes, for each element's outermost atoms, however deep those lie. Each is within a sphere whose radius is about 0.4 of its atom's shortest bond, so a change in that bond at the face changes the value by that alone.", "The cut breaks 15.1 Nb–O (2.06 Å) bonds per nm², for the two new faces together.", "The slab is bare and stoichiometric. A learned potential (PET-OMat) chose its cut and starting positions, from which r²SCAN relaxed it. A reconstruction may have been missed, and no other thickness was tried.", "The remaining notes are on the crystal's structure and ground state.", "Without a U, r²SCAN can turn an insulating oxide or halide with moments into a metal.", "r²SCAN can give a metal moments that are too large, or that the real one lacks, and can choose the wrong order."], "structure": {"cell": {"a": 5.025, "b": 4.988, "c": 5.328, "beta": 102.84}, "sites": [["Nb", "4e", 0.2156, 0.0543, 0.2933], ["O", "4e", 0.0677, 0.7477, 0.0201], ["O", "4e", 0.4397, 0.1816, 0.6401]], "relaxed_in": "r²SCAN", "starting_structure": "a calculated one from the Alexandria database", "slab": {"atoms": 36, "thickness_A": 14.7, "surface_cell": {"a": 4.99, "b": 5.33, "gamma": 90.0}}}, "values": {"surface_energy_J_per_m2": 1.22, "work_function_eV": 4.64, "tensile_surface_stress_averaged_over_directions_N_per_m": 0.5, "outer_atoms_move_out_from_slab_middle_A": {"O": -0.11}, "moment_within_spheres_of_topmost_atoms_μB": {"Nb": 0.0}, "their_moment_within_spheres_in_the_crystal_μB": {"Nb": 0.33}}, "ground_state": {"method": "r²SCAN", "program": "dft", "energy_above_hull_meV_per_atom": 53, "magnetic_order": "antiferromagnetic"}, "notes_on_the_results": {"notes": ["The remaining notes are on the crystal's structure and ground state.", "The crystal lies 53 meV per atom above another structure of this formula, one from the Materials Project in space group I4_1/a."]}, "run_times": {"this_property": ["The learned potential PET-OMat, first guess at the structure, which DFT may not use (12 atoms): 13 s on 4 vCPUs (Intel Xeon).", "The learned potential PET-OMat, screening and relaxations of candidate slabs, 3 runs (at most 96 atoms): from 51 s (1 face) to 6.8 min (15 faces) on 16 vCPUs (AMD EPYC), summing to 9.3 min.", "r²SCAN relaxation in a fixed cell, with its SCF unconverged (48 atoms, 36 k-points, spin-polarised, cell with vacuum, 1 step): 45 min on 16 vCPUs (AMD EPYC).", "r²SCAN relaxation in a fixed cell (48 atoms, 36 k-points, spin-polarised, cell with vacuum, 11 steps): 83 min on 32 vCPUs (AMD EPYC).", "r²SCAN single point, 6 runs (spin-polarised): from 50 s (12 atoms, 1,573 k-points) to 3.8 min (48 atoms, 72 k-points, cell with vacuum) on 16 vCPUs (AMD EPYC), summing to 14 min.", "r²SCAN relaxation in a fixed cell, 3 runs (36 atoms, spin-polarised, cell with vacuum): from 3.9 min (64 k-points, 8 steps) to 4.5 min (56 k-points, 11 steps) on 16 vCPUs (AMD EPYC), summing to 13 min.", "Together these used 66 vCPU-hours.", "These runs were for 3 cuts of its faces together."]}}